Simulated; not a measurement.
{"formula": "CuC2N3", "space_group": "Cmcm", "property": "point defect", "of": {"defect": "Cd on Cu's site"}, "method": {"name": "DD-RSH-CAM supercell at one k-point, with the atoms held where r²SCAN+rVV10 left them after a search in PBEsol, and corrected for its size", "program": "VASP 6.6.1, with our DFT code for the band gap and the permittivities, and pydefect 0.10.1 for the correction", "known_error": "Seventeen donors' levels were 0.19 eV from measured ones on average, but the six deeper than 0.1 eV were 0.4 off and the worst 1.7."}, "notes": ["Charges from +1 to −1 were calculated, in a supercell of 108 atoms whose images lie 10.1 Å apart. There, at one mean-value k-point, away from Γ, VASP relaxed eight defect structures with PBEsol, and then, with r²SCAN+rVV10, the best at each charge that the defect held. A relaxation stops, often at its first step in the second functional, once it is predicted to gain under 4 meV more in the first or 8 meV in the second, and that gain is counted. One that runs out of steps may have up to 50 meV left. The size correction (after Kumagai and Oba) uses a static permittivity of 4.1 to 8.4 by axis.", "Only the nearest neighbours are listed, so longer bonds may be left out.", "The remaining notes are on the crystal's structure and ground state.", "The gap in r²SCAN+rVV10 is typically 20 to 30% too narrow, by our tests."], "caution": "Some of these results are doubtful; see the notes after them.", "values": {"host_band_gap_eV": 4.79, "stable_charges": [1, 0, -1], "transition_levels": [{"charges": "+1/0", "above_valence_band_eV": 3.33, "below_conduction_band_eV": 1.45}, {"charges": "0/-1", "above_valence_band_eV": 4.19, "below_conduction_band_eV": 0.6}]}, "structure": {"cell": {"a": 3.37, "b": 5.791, "c": 15.611}, "sites": [["Cu", "4a", 0, 0, 0], ["C", "8f", 0, 0.1842, 0.1767], ["N", "4c", 0, 0.2846, 0.25], ["N", "8f", 0, 0.1197, 0.1059]], "relaxed_in": "r²SCAN+rVV10", "starting_structure": "a calculated one from the Materials Cloud three-dimensional crystals database, as copied in the data set Massive Atomic Diversity"}, "ground_state": {"method": "r²SCAN+rVV10", "program": "our DFT code", "energy_above_hull_meV_per_atom": 346, "magnetic_order": "none"}, "notes_on_the_results": {"notes": ["VASP then ran DD-RSH-CAM on three of the defect's structures and on the perfect cell, with the atoms held. Those are the states that were stable in r²SCAN or might become so, and the hybrid hasn't tested any other charge. The valence-band top is the perfect cell's highest level, moved by r²SCAN's step from its k-point to the true top, and the gap of 4.8 eV is DD-RSH-CAM's by our DFT code. DD-RSH-CAM's share of exact exchange falls from 100% at short range to 23% at long range, which is the inverse of the crystal's electronic permittivity, and is half way between at 0.4 Å. In our tests DD-RSH-CAM gives Cu₂O its measured gap, but makes those of CuCl, CuBr and CuI 0.5 to 0.8 eV too wide.", "As the Fermi level rises through the gap, the defect's charge goes from +1 to 0, then −1. (+1/0) lies 3.33 eV above the valence-band top and 1.45 eV below the conduction-band bottom. (0/−1) lies 4.19 eV above the valence-band top and 0.60 eV below the conduction-band bottom.", "Counting from the valence-band top, the study from r²SCAN+rVV10's energies, in HSE06's gap of 3.4 eV, has (+1/0) at 2.26 eV; (0/−1) at 2.95 eV. That puts (+1/0) 1.14 eV and (0/−1) 0.45 eV below HSE06's conduction-band bottom.", "At a charge of +1, it has 3 N at 2.15 to 2.56 Å, where Cu had 2 N at 1.79 Å, and lies 1.2 Å off the site. At a charge of 0, with one unpaired electron and 56% of the atoms' spin on one Cd and one Cu, it has 2 N at 2.23 to 2.26 Å and 1 Cu at 2.65 Å, where Cu had 2 N at 1.79 Å, and lies 0.9 Å off the site. At a charge of −1, it has 2 N at 2.32 to 2.35 Å and 2 Cu at 2.59 Å, where Cu had 2 N at 1.79 Å, and lies 0.7 Å off the site, and 2 N atoms have moved 0.8 to 0.9 Å off their sites.", "At a charge of +1, DD-RSH-CAM leaves a force of 1.1 eV/Å, net of any in the perfect cell, on an atom, so that state might gain up to some tenths of an eV by relaxing.", "At a charge of −1 at least one starting structure didn't settle, or rearranged the whole cell, and is left out."]}, "run_times": {"this_property": ["Our DFT code, r²SCAN DFPT permittivity and Born charges with their ground state (12 atoms, 128 k-points, further k-points of its own for the field's response): 31 s on 4 vCPUs (AMD EPYC 9R45).", "Our DFT code, RPA@r²SCAN dielectric matrix at one q-point with its ground state (12 atoms, 9 k-points, 635 empty bands, 150 eV screening cutoff): 13 s on 16 vCPUs (Intel Xeon).", "Our DFT code, DD-RSH-CAM single point (12 atoms, 60 k-points): 9.7 min on 16 vCPUs (AMD EPYC).", "Our DFT code, DD-RSH-CAM's screened stand-in single point with band energies (12 atoms, 60 k-points, bands at 2 k-points): 14 min on 16 vCPUs (AMD EPYC).", "Our DFT code, r²SCAN single point, 2 runs (12 atoms): 7 s (288 k-points) and 9 s (60 k-points) on 4 vCPUs.", "Our DFT code, r²SCAN single point with band energies, 3 runs (12 atoms): from 5 s (60 k-points, bands at 12 k-points) to 13 s (60 k-points, bands at 106 k-points) on 4 vCPUs (Intel Xeon 6975P-C), summing to 28 s.", "Our DFT code, HSE06 single point with band energies (12 atoms, 60 k-points, bands at 2 k-points): 10 min on 16 vCPUs (AMD EPYC).", "Our DFT code, r²SCAN DFPT Γ-point phonons, permittivity and Born charges with their ground state (12 atoms, 128 k-points, further k-points of its own for the field's response): 2.3 min on 4 vCPUs (Intel Xeon Platinum 8488C).", "pydefect, finite-size charge corrections, 9 runs: 2 to 4 s each on 4 vCPUs, summing to 27 s.", "Its runs, timed or not, include those on the perfect crystal, and the semilocal search for the defect's structures."]}}